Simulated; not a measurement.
{"formula": "Mg5Ga6", "space_group": "Cmmm", "property": "relaxed structure and formation energy", "method": {"name": "r²SCAN", "program": "dft", "known_error": "On alloys and other crystals with few anions or none in our tests, it missed measured formation enthalpies by 0.05 eV per atom and volumes by 1.5% on average. Its competing phases and elements may have used any of our builds. Put on one zero, their energies agreed within 0.13 meV per atom in nine of ten, but about one magnetic run in fifty ended in another state."}, "notes": ["The hull is built from a list of measured and predicted phases of these elements, in the same method. Most of those were relaxed by a learned potential and then loosely by DFT, which in a few left the potential's cell as it was.", "The states at the Fermi level are averaged over about 0.1 eV.", "A label such as Mg1 counts that element's sites, in the structure's order.", "The formation energy is relative to hcp Mg and α-Ga."], "caution": "Some of these results are doubtful; see the notes after them.", "structure": {"cell": {"a": 4.116, "b": 26.848, "c": 3.917}, "sites": [["Mg", "2a", 0, 0, 0], ["Mg", "4i", 0, 0.3782, 0], ["Mg", "4j", 0, 0.1979, 0.5], ["Ga", "4i", 0, 0.2772, 0], ["Ga", "4j", 0, 0.0956, 0.5], ["Ga", "4j", 0, 0.4553, 0.5]], "relaxed_in": "r²SCAN", "before_relaxation": {"source": "a calculated one from the Alexandria database", "space_group": "Cmmm", "cell": {"a": 4.428, "b": 29.266, "c": 3.301}, "sites": [["Mg", "2a", 0, 0, 0], ["Mg", "4i", 0, 0.3721, 0], ["Mg", "4j", 0, 0.1913, 0.5], ["Ga", "4i", 0, 0.2763, 0], ["Ga", "4j", 0, 0.0935, 0.5], ["Ga", "4j", 0, 0.456, 0.5]]}}, "values": {"formation_energy_eV_per_atom": -0.136, "energy_above_hull_meV_per_atom": 31, "cohesive_energy_eV_per_atom": 2.46, "band_gap_eV": 0.0, "states_at_fermi_level_per_eV_per_atom": 0.26, "unenhanced_sommerfeld_coefficient_mJ_per_K2_per_mol_of_atoms": 0.61, "density_g_per_cm3": 4.14, "volume_Å3_per_atom": 19.67, "magnetic_order": "none", "dimensions_of_bonding": 3, "is_polar": false, "nearest_neighbours_Å": {"Ga–Ga": 2.4, "Mg–Ga": 2.71}, "neighbours": {"Mg1": "12 Ga (8 at 3.08 and 4 at 3.23 Å)", "Mg2": "7 Ga (1 at 2.71, 2 at 2.85 and 4 at 2.93 Å) and 4 Mg at 3.50 Å", "Mg3": "7 Ga (1 at 2.75, 2 at 2.89 and 4 at 2.92 Å) and 6 Mg (2 at 3.47 and 4 at 3.50 Å)", "Ga1": "2 Ga at 2.52 Å and 7 Mg (1 at 2.71, 2 at 2.89 and 4 at 2.92 Å)", "Ga2": "2 Ga at 2.47 Å (113° apart) and 7 Mg (1 at 2.75, 4 at 2.93 and 2 at 3.23 Å)", "Ga3": "3 Ga (1 at 2.40 and 2 at 2.47 Å) and 6 Mg (2 at 2.85 and 4 at 3.08 Å)"}, "lowest_mixture_of_other_formulas": [{"formula": "MgGa", "space_group": "Cmcm", "share_of_atoms": 0.727, "formation_energy_eV_per_atom": -0.173, "structure_is_by_analogy": true}, {"formula": "MgGa2", "space_group": "P6_3/mmc", "share_of_atoms": 0.273, "formation_energy_eV_per_atom": -0.149, "structure_is_from": "the Materials Project"}], "energy_above_that_mixture_meV_per_atom": 31}, "notes_on_the_results": {"notes": ["DFT reaches this structure both by itself and after a learned potential has taken the relaxation's first steps. No distortion of lower symmetry was looked for, except any that an order of spins or orbitals brings, so the crystal may be unstable against one.", "The crystal's relaxation moved far from the starting structure.", "Learned potentials relaxed some other structures of this formula and put them higher, and DFT didn't calculate them, so one may still be lower.", "No moments survive from a start with parallel spins."]}, "run_times": {"relaxation_and_ground_state": ["The learned potential PET-MAD, first guess at the structure, which DFT may not use (11 atoms): 10 s on 4 vCPUs (Intel Xeon).", "r²SCAN single point, 4 runs (11 atoms): from 10 s (144 k-points, light settings) to 26 s (40 k-points, spin-polarised) on 4 vCPUs (AMD EPYC), summing to 66 s.", "r²SCAN relaxation, 5 runs (11 atoms): from 8 s (168 k-points, 5 steps) to 16 s (192 k-points, 14 steps) on 16 vCPUs (AMD EPYC), summing to 60 s.", "r²SCAN relaxation (11 atoms, 84 k-points, 9 steps): 21 s on 4 vCPUs (AMD EPYC).", "r²SCAN single point with band energies (11 atoms, 196 k-points, bands at 204 k-points): 10 s on 16 vCPUs (AMD EPYC).", "Together these used 25 vCPU-minutes."]}}